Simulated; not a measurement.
{"property": "XPS core-level shifts at a defect", "host": "β-Ga₂O₃", "formula": "Ga2O3", "space_group": "C2/m", "defect": "Zn on a site of Ga next to an interstitial H", "symbol": "Zn_Ga–H_i(0)", "charge": 0, "series": ["Core-level shifts of Zn in β-Ga₂O₃", "Core-level shifts of the host's atoms around a guest on a site of Ga next to an interstitial H in β-Ga₂O₃"], "method": "Every value is calculated by DFT, and not measured, in the plane-wave PAW program VASP 6.6.1. The cell has 170 sites, on a lattice from r²SCAN in our DFT code, with one mean-value k-point, a cutoff of 410 eV, a finer grid for the density than usual and the PAW files Ga_d_GW, H, O and Zn. The start is the lowest state of this charge in an earlier search of many sites, shapes and spins, in r²SCAN and HSE06. Its relaxation is in the meta-GGA r²SCAN, as a closed shell. That state's bonds, charges and core levels are used to choose at most three atoms, within 5.5 Å of the defect. On that structure, r²SCAN, the screened hybrid HSE06 and the GGA PBEsol give each one's binding energy as the difference of two total energies (ΔSCF), without and with a whole core hole. Its electron leaves the cell, the valence electrons relax, and the atoms and the other core electrons are held. The hole has no spin, and there is no spin–orbit coupling. Such an energy holds a constant of the PAW file, so only its shift is given, from a reference in the same supercell. Our own code aligns each cell with the perfect one by its far atoms' core levels, and takes out the potential of a charged defect's images, as Kumagai and Oba's point charges (Phys. Rev. B 89, 195205) in the crystal's calculated static permittivity. Bader charges are from critic2, with the smooth valence density summed in the whole density's basins, so they can differ from all-electron ones. The warm-ups start from neutral atoms' density, which in a charged cell draws a harmless warning from VASP's mixer (BRMIX).", "definitions": "A positive shift is to a higher binding energy. It's that between two peaks of one sample, with one Fermi level, in the limit of few defects. A defect that moves the Fermi level also moves all the peaks together, which isn't counted. A charged defect's own potential is counted, with no screening by free carriers or by a nearby defect of the other sign. The initial-state part is from the Kohn–Sham core level in the ground state, and the screening part is the rest, which is negative where the electrons screen the hole better than at the reference. The final state is the one that an SCF with a closed shell reached, and there are no satellites, widths or intensities. Few atoms lie beside a dilute defect, so a shift doesn't show that its peak could be seen. A small v is a vacancy.", "lab_check": "This method missed its lab check, whose mark was a mean miss of 25%. On 36 shifts of a host's atom with one or two known bonds changed, r²SCAN's mean miss was 0.63 eV, or 56% of the measured shifts' mean size (59% in HSE06 and 52% in PBEsol). Of the 34 that were measured at 0.3 eV or more, it gave 33 the right sign and 1 almost no shift, but it gave the smaller shift of Si–H in silicon the wrong sign. All are lines of O, C, Si, Ge or As, so no metal's line was checked, and none was measured at a lone defect in a bulk crystal. They are of the same bond at a surface, at an interface or in a film, where its strain, screening and charge differ. Our shift was too large in 13 of the 14 where our defect was charged (mostly O–H), and too small in 15 of the 22 where it was neutral. On 6 shifts between two forms of a guest, mostly in heavily doped or implanted samples, r²SCAN's mean miss was 2.55 eV (89%), with every sign right. Most of that miss is from two shifts in SiO₂ between forms of opposite charge, which it made about 2.5 times too large.", "known_error": "In our tests in r²SCAN, a cell about twice as large moved 35 shifts at 16 charged defects by a mean 0.02 eV (1.5% of their mean size) and at most 0.08, and 12 shifts at 6 neutral ones by a mean 0.04 eV (6%) and at most 0.15, at a deep defect in silicon. A cutoff of 600 eV with harder PAW files for the light elements moved 20 shifts by a mean 0.01 eV (0.7%). Like atoms' core levels in the perfect cells differ by up to 0.04 eV, and mostly by under 0.01, so a shift of under 0.1 eV means little. Searching 61 defects again, with three times the random moves, found a lower state at 7 of their 183 stable charges (4%).", "notes": ["H has no core level."], "lines": [{"line": "Zn 2p", "atom": "Zn1", "which": "the defect's own Zn", "neighbours_in_r²SCAN": "4 O at 1.87 to 2.05 Å", "Bader_charge_in_r²SCAN_e": 1.31, "against": "the line of Zn_Ga(-1) in the same crystal", "shift_eV": {"r²SCAN": 0.8, "HSE06": 0.82, "PBEsol": 0.83}, "agreement_between_methods": "The three methods agree on the sign. They span 0.03 eV, or 4% of their mean size.", "parts_in_r²SCAN_eV": {"initial_state": 1.11, "screening": -0.31}, "alignment_and_images_included_in_r²SCAN_eV": 0.31, "reference_sites_in_r²SCAN": [{"neighbours": "6 O at 2.00 to 2.21 Å", "Bader_charge_e": 1.38}]}, {"line": "O 1s", "atom": "O3", "which": "an O that is bonded to H, and is on or near a site of its own, 1.0 Å from the nearest part of the defect", "neighbours_in_r²SCAN": "1 H at 1.03 Å, 2 Ga at 1.90 to 2.03 Å and 1 Zn at 2.05 Å", "Bader_charge_in_r²SCAN_e": -1.32, "against": "the line of O on the same kind of site in the perfect crystal", "shift_eV": {"r²SCAN": 1.36, "HSE06": 1.36, "PBEsol": 1.25}, "shift_from_the_mean_line_of_all_its_sites_eV": {"r²SCAN": 1.48, "HSE06": 1.49, "PBEsol": 1.36}, "agreement_between_methods": "The three methods agree on the sign. They span 0.11 eV, or 8% of their mean size.", "parts_in_r²SCAN_eV": {"initial_state": 1.13, "screening": 0.23}, "alignment_and_images_included_in_r²SCAN_eV": -0.02, "reference_sites_in_r²SCAN": [{"share": 0.33, "neighbours": "4 Ga at 1.87 to 2.08 Å", "Bader_charge_e": -1.31, "shift_from_the_mean_eV": 0.1}, {"is_this_atom's": true, "share": 0.33, "neighbours": "3 Ga at 1.84 to 1.94 Å", "Bader_charge_e": -1.3, "shift_from_the_mean_eV": 0.12}, {"share": 0.33, "neighbours": "3 Ga at 1.84 to 1.94 Å", "Bader_charge_e": -1.3, "shift_from_the_mean_eV": -0.22}]}, {"line": "O 1s", "atom": "O6", "which": "of the O at and around the defect, the one with the largest negative initial-state shift, which is on or near a site of its own, 1.9 Å from the nearest part of the defect", "neighbours_in_r²SCAN": "2 Ga at 1.81 to 1.88 Å and 1 Zn at 1.91 Å", "Bader_charge_in_r²SCAN_e": -1.29, "against": "the line of O on the same kind of site in the perfect crystal", "shift_eV": {"r²SCAN": -0.68, "HSE06": -0.71, "PBEsol": -0.64}, "shift_from_the_mean_line_of_all_its_sites_eV": {"r²SCAN": -0.56, "HSE06": -0.58, "PBEsol": -0.53}, "agreement_between_methods": "The three methods agree on the sign. They span 0.07 eV, or 10% of their mean size.", "parts_in_r²SCAN_eV": {"initial_state": -0.66, "screening": -0.02}, "alignment_and_images_included_in_r²SCAN_eV": -0.02, "reference_sites_in_r²SCAN": [{"share": 0.33, "neighbours": "4 Ga at 1.87 to 2.08 Å", "Bader_charge_e": -1.31, "shift_from_the_mean_eV": 0.1}, {"is_this_atom's": true, "share": 0.33, "neighbours": "3 Ga at 1.84 to 1.94 Å", "Bader_charge_e": -1.3, "shift_from_the_mean_eV": 0.12}, {"share": 0.33, "neighbours": "3 Ga at 1.84 to 1.94 Å", "Bader_charge_e": -1.3, "shift_from_the_mean_eV": -0.22}]}], "structure_in_r²SCAN": {"shape": "One Zn lies on a 4-fold site of Ga, with 4 O at 1.87 to 2.05 Å and 1 H at 2.38 Å. One H lies between the sites, with 1 O at 1.03 Å. Those two atoms are 2.38 Å apart. The site of Ga that holds Zn is of kind 1 of 2, which has 4 O at 1.84 to 1.87 Å in the perfect crystal.", "largest_force_eV_per_Å": 0.03, "triplet_above_the_closed_shell_at_this_structure_and_k_point_eV": 3.55, "nearest_and_most_shifted_atoms": {"columns": "atom, x, y and z (Å from the defect's middle), Bader charge (e), and initial-state shift (eV; Ga 2p, O 1s and Zn 2p) from its own site in the perfect crystal, or for one of the defect's own atoms from its reference", "rows": ["Zn1 0.424 0.808 0.760 +1.31 +1.11", "H2 -0.424 -0.808 -0.760 +0.65 –", "O3 -0.651 -0.861 0.244 -1.32 +1.13", "O4 -0.134 -0.798 -2.211 -1.30 +0.62", "O5 0.832 0.712 2.581 -1.28 -0.54", "O6 -0.724 2.290 0.381 -1.29 -0.66", "O7 1.708 0.705 -0.685 -1.30 -0.38", "Ga8 0.385 -2.373 0.744 +1.91 +0.30", "Ga9 -2.674 -0.800 0.100 +1.99 +0.22", "Ga10 -1.115 -2.344 -2.636 +1.90 +0.21", "Ga11 -1.116 0.745 -2.637 +1.90 +0.18", "O12 -2.434 0.697 -1.318 -1.31 +0.02", "O13 -2.434 -2.321 -1.315 -1.31 +0.06", "O14 1.663 -2.321 -0.602 -1.31 +0.04", "Ga15 1.881 -0.772 -2.022 +1.99 +0.05", "Ga16 0.290 3.759 0.700 +1.90 -0.24"]}, "references": {"Zn_Ga(-1)": "One Zn lies on a 6-fold site of Ga, with 6 O at 2.00 to 2.21 Å. The site of Ga that holds Zn is of kind 2 of 2, which has 6 O at 1.94 to 2.07 Å in the perfect crystal."}, "primitive_cell_Å": ["0.0000 3.0398 0.0000", "-1.3888 0.0000 5.6410", "6.1283 -1.5199 0.0022"], "supercell_matrix": [[-2, -2, -1], [-4, 1, 0], [1, -1, -2]], "nearest_image_Å": 12.6}, "run_times": ["r²SCAN relaxation in VASP, with core levels and a triplet's single point, 2 runs (170 to 171 atoms): 1,948 to 2,094 s each on 16 vCPUs (AMD EPYC).", "r²SCAN relaxation of the perfect cell in VASP, with core levels (170 atoms): 1,010 s on 16 vCPUs (AMD EPYC).", "r²SCAN single point in VASP, and its Bader charges in critic2, 3 runs (170 to 171 atoms): 614 to 824 s each on 16 vCPUs (AMD EPYC, Intel Xeon).", "r²SCAN single points without a core hole and with each, in VASP, from a semilocal warm-up, 3 runs (170 to 171 atoms): 1,488 to 3,643 s each on 16 vCPUs (AMD EPYC).", "HSE06 single point without a core hole, in VASP, from a semilocal warm-up, 3 runs (170 to 171 atoms): 2,283 to 2,706 s each on 16 vCPUs (AMD EPYC).", "HSE06 single point with a core hole, in VASP, from a semilocal warm-up, 7 runs (170 to 171 atoms): 2,647 to 5,113 s each on 16 vCPUs (AMD EPYC, Intel Xeon).", "PBEsol single points without a core hole and with each, in VASP, from a semilocal warm-up, 3 runs (170 to 171 atoms): 742 to 1,660 s each on 16 vCPUs (AMD EPYC).", "PBEsol single point without a core hole, in VASP, from a semilocal warm-up (170 atoms): 371 s on 16 vCPUs (AMD EPYC)."]}